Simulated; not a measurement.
{"formula": "Y2Zr3Ni2", "space_group": "C2/m", "property": "electric field gradients and quadrupole couplings", "method": {"name": "r²SCAN", "program": "our DFT code", "known_error": "In our tests on 74 crystals, 83 quadrupole couplings of various elements lay typically 10% from the measured ones, and within 25% four times in five, though small ones can be far off."}, "notes": ["The gradients are for atoms at rest. Vzz is the tensor's principal value of largest size. A coupling is the size of eQVzz/h, for the isotope's tabulated quadrupole moment Q (Stone, IAEA, INDC(NDS)-0833, 2021). A site's number counts its element's sites in the structure's order.", "The gradient at Ni is less sure than the known error says. In our repeats of gradients over 0.3 × 10²¹ V/m² that passed our other checks, our DFT code's and VASP's sizes differed by over a quarter at 17 of 48 sites of Ni and 12 of 44 of Ir, against 4% of all others."], "caution": "Some of these results are doubtful; see the notes after them.", "structure": {"cell": {"a": 11.418, "b": 3.439, "c": 8.399, "beta": 112.34}, "sites": [["Y", "4i", 0.3444, 0, 0.2017], ["Zr", "2a", 0, 0, 0], ["Zr", "4i", 0.118, 0, 0.4307], ["Ni", "4i", 0.3513, 0, 0.7782]], "relaxed_in": "r²SCAN", "starting_structure": "a calculated one from the Alexandria database"}, "values": {"sites": {"Y": {"Vzz_1e21_V_per_m2": -5.69, "asymmetry": 0.01}, "Zr1": {"Vzz_1e21_V_per_m2": 9.47, "asymmetry": 0.29, "isotope": "91Zr", "quadrupole_coupling_size_MHz": 40.3, "highest_NQR_line_MHz": 11.9}, "Zr2": {"Vzz_1e21_V_per_m2": -1.59, "asymmetry": 0.56, "isotope": "91Zr", "quadrupole_coupling_size_MHz": 6.78, "highest_NQR_line_MHz": 1.93}, "Ni": {"Vzz_1e21_V_per_m2": 7.14, "asymmetry": 0.43, "Vzz_axis": "along b", "isotope": "61Ni", "quadrupole_coupling_size_MHz": 28.0, "highest_NQR_line_MHz": 14.4}}}, "ground_state": {"method": "r²SCAN", "program": "our DFT code", "energy_above_hull_meV_per_atom": 63, "magnetic_order": "none"}, "notes_on_the_results": {"notes": ["By Löwdin's projections, Ni's d orbitals hold 8.80 electrons, and dxy + dx²−y² − (dxz + dyz)/2 − dz² is +0.01, with z along the axis of Vzz. These counts move charge from anions to cations, so they compare only between sites with like neighbours, and to about 0.03 electron. A positive imbalance makes Vzz more positive, but uneven p orbitals, which aren't counted, often outweigh it.", "At Y, Zr1 and Zr2, a coarser mesh of k-points may change the gradient by up to a quarter, or by 0.04 × 10²¹ V/m² where it is small."]}, "run_times": {"this_property": ["Our DFT code, r²SCAN single point with electric field gradients, 2 runs (7 atoms): 20 s (1,458 k-points) and 30 s (2,904 k-points) on 16 vCPUs (AMD EPYC).", "Our DFT code, r²SCAN single point (7 atoms, 600 k-points): 13 s on 16 vCPUs (AMD EPYC).", "Together these used 17 vCPU-minutes."]}}